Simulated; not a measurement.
{"fragment": "PF", "formula": "PF", "face": "CoSi₂(110)", "about": "Part of a network of reactions for the thermal atomic layer deposition of CoSi2 on itself. The slab was cut from the crystal at rev-vdW-DF2's lattice (a = 5.349 Å), and is 7.6 Å thick, with its lowest 60% of atoms held and Co and Si outermost. In rev-vdW-DF2 its surface energy is 16% above that of the lowest face that was tried, (111), at chemical potentials midway between those of the film's equilibria with its two neighbouring solids. In rev-vdW-DF2's tests of this slab with Cl, CO and an adatom, a finer k-mesh than the energies' moved an energy of adsorption by up to 0.03 eV (1.8%), a wider cell (where the site was the same) by 0.02 eV (1.3%), and more held layers by 0.03 eV (1.8%), where the percentages are of those energies' mean size.", "method": "Plane-wave PAW DFT. rev-vdW-DF2 made the structures and vibrations, from starts that learned potentials proposed, and r²SCAN+rVV10, optB88-vdW and RPBE are single points on those structures. optB88-vdW is close kin to rev-vdW-DF2, so their agreement shows little, and RPBE has no dispersion, so it binds large fragments too weakly. A star marks what is adsorbed. Each fragment is alone in its cell on a clean face, where a film that grows is crowded and rough. Energies are electronic, with no zero-point energy unless they say so. The slab is Co30Si60, with its lowest 54 atoms held, in a cell of 1.21 nm² by 25 Å, with a dipole correction. Its k-mesh is 2×2 shifted for structures and 3×3 shifted for energies, which are extrapolated from a Gaussian smearing of 0.2 eV. Each energy had a search for lower electronic states. rev-vdW-DF2's also tested for a magnet, and the other methods have spin only where it found one. Free molecules and solids were relaxed in rev-vdW-DF2 too, in cells and meshes of their own, and each method has one cutoff for them and the slab. Atoms count as bonded within 1.22 times the sum of their covalent radii plus 0.1 Å, and hollows of different stacking aren't told apart. Wavenumbers are with the slab held still, so by the reduced mass the stretch of a bond to one of its atoms is too low, by up to about half where that atom is much the lighter.", "search": "The learned potential PET-MAD relaxed 40 starts, which were made by docking it at random sites. It then tried 16 changes to the lowest. Another learned potential relaxed 48 more starts. DFT relaxed 4 of the proposed structures.", "known_errors": ["Against 9 binding energies of H, O and small molecules on Ru, Rh and Ir, derived from measurements, the mean absolute error was 0.33 eV (29% of the mean size) in rev-vdW-DF2, 0.49 (43%) in r²SCAN+rVV10, 0.33 (29%) in optB88-vdW and 0.29 (25%) in RPBE. In rev-vdW-DF2, all of them were too strong. RPBE's error is mostly that of NH₃ and two alkanes, which it binds too weakly or not at all. In rev-vdW-DF2, 7 differences between them of over 0.2 eV (0.61 on average) were 25% off, and 100% had the right sign. So rev-vdW-DF2 missed our pass mark (0.2 eV and 25%, with differences under 50% off and 85% right in sign). Trends between faces are barely tested. No measured case had a halogen, a precursor or a large ligand, or was on Mo or a compound.", "A random 75 early fragments were searched again, about three times as hard and from another seed. In rev-vdW-DF2 that found a state over 0.1 eV lower (3% of a mean formation energy) in 6 of them, by at most 0.8 eV. The larger ones among them had had about 50 to 65 starts on PET-MAD, where later ones have 112."], "first_starts_that_became_something_else_on_PET-MAD": {"F* + P*": 9}, "formation_energy_eV": {"reaction": "HF(g) + PH3(g) → PF* + 2 H2(g)", "rev-vdW-DF2": -1.03, "r²SCAN+rVV10": -1.11, "optB88-vdW": -1.01, "RPBE": -0.49, "range": "0.62 eV, 68% of their mean size (0.10 eV without RPBE)", "signs": "agree"}, "in_rev-vdW-DF2": {"bonded": "P to 1 Co and 2 Si", "bonds_to_the_slab_Å": {"P2–Co(s)": [2.26], "P2–Si(s)": [2.4, 2.4]}, "own_bonds_Å": {"F1–P2": 1.63}, "bader_charge_e": -0.5, "bader_charges_e": {"F1": -0.78, "P2": 0.28}, "work_function_eV": {"clean": 5.09, "with_it": 5.24}, "d_band_centre_of_the_bonded_atoms_when_clean_eV": -1.17, "largest_move_of_a_slab_atom_Å": 0.12, "wavenumbers_cm-1": "68 82 165 232 257 735", "poses_and_their_eV_above_it_on_the_structures_mesh": [["P to 1 Co and 2 Si", 0.0], ["P to 1 Co and 1 Si", 0.03], ["P to 2 Co and 2 Si", 0.2], ["P to 2 Si", 0.28]], "structure_Å": "F1 0.00 0.00 2.86; P2 0.65 0.24 1.39; Co(s) -1.00 -0.35 -0.04; Si(s) 0.90 -1.73 0.04; Si(s) -0.41 1.93 0.04"}, "run_times": ["a search for a fragment's poses with the learned potential PET-MAD (92 atoms): 255 s on 16 vCPUs (Intel Xeon).", "relaxations with a learned potential, and not DFT (92 atoms): 19 s on one shared H100.", "rev-vdW-DF2 relaxation of a slab, 5 runs (90 to 92 atoms): 25 to 200 s each on 16 vCPUs (AMD EPYC, Intel Xeon).", "rev-vdW-DF2 single point on a slab, with a search for lower electronic states, 4 runs (90 to 92 atoms): 59 to 470 s each on 16 vCPUs (AMD EPYC, Intel Xeon).", "r²SCAN+rVV10 single point on a slab, with a search for lower electronic states, 2 runs (90 to 92 atoms): 132 to 188 s each on 16 vCPUs (AMD EPYC, Intel Xeon).", "optB88-vdW single point on a slab, with a search for lower electronic states, 2 runs (90 to 92 atoms): 113 to 154 s each on 16 vCPUs (Intel Xeon).", "RPBE single point on a slab, with a search for lower electronic states, 2 runs (90 to 92 atoms): 38 to 53 s each on 16 vCPUs (AMD EPYC).", "rev-vdW-DF2 force constants of an adsorbate by finite differences in the DFT code (92 atoms): 171 s on 16 vCPUs (AMD EPYC)."]}